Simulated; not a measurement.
{"formula": "Ti5Si2Sb2", "space_group": "Cmce", "property": "Bader charges", "method": {"name": "r²SCAN, with Bader's analysis of the density", "program": "our DFT code", "known_error": "In our tests on over 100 crystals, our DFT code's and VASP's mean charges of an element differed by 0.01 e in the median, and by about 0.3 e at most, in perchlorates, where our DFT code's match a calculation with all the electrons."}, "notes": ["Sites are numbered by element in the order of the structure's list, and are given only where an element's atoms differ by 0.05 e or more.", "A Bader charge is not an oxidation state: in a salt it's usually smaller, and in an alloy it also counts how the atoms share the space.", "Our own script averages the atoms' charges, and gives any maximum of the density on a bond between two like atoms of a non-metal or metalloid to those atoms.", "Electrons between the atoms, as in an electride, count as an atom's unless the density has a maximum there.", "The values leave out spin–orbit coupling."], "structure": {"cell": {"a": 13.452, "b": 6.873, "c": 6.807}, "sites": [["Ti", "4a", 0, 0, 0], ["Ti", "16g", 0.1209, 0.1641, 0.3315], ["Si", "8f", 0, 0.1272, 0.6258], ["Sb", "8d", 0.209, 0, 0]], "relaxed_in": "r²SCAN", "starting_structure": "a calculated one from the Alexandria database"}, "values": {"mean_charges_e": {"Ti": 1.22, "Si": -1.66, "Sb": -1.38}, "charges_of_unlike_sites_e": {"Ti1": 1.14, "Ti2": 1.24}, "mean_basin_volumes_Å3": {"Ti": 11.3, "Si": 21.0, "Sb": 29.5}}, "ground_state": {"method": "r²SCAN", "program": "our DFT code", "energy_above_hull_meV_per_atom": 0, "magnetic_order": "none"}, "run_times": {"this_property": ["Our DFT code, r²SCAN single point with Bader charges (18 atoms, 300 k-points): 21 s on 16 vCPUs (AMD EPYC)."]}}